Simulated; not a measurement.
{"formula": "Ca2BiNbO6", "space_group": "Cmc2_1", "property": "elastic stiffness", "method": {"name": "r²SCAN, from the stresses under strains of about 1% with the atoms relaxed, at 0 K", "program": "dft", "known_error": "In our tests of r²SCAN on semiconductors and insulators without moments, the bulk modulus was typically 6% from the measured one (167 crystals), and the shear modulus 4%, mostly too high (57)."}, "notes": ["The constants are the independent ones, in Voigt's notation, with x along a and y in the plane of a and b.", "The first three moduli are a polycrystal's, as Hill's means of Reuss's and Voigt's bounds, and they give the sound speeds and the Debye temperature. The hydrostatic bulk modulus is a single crystal's, in the limit of zero pressure. The minimum conductivity is Cahill's estimate of what vibrations alone would carry in the same solid fully disordered, at high temperature, and isn't the crystal's.", "An elastically stable crystal can still have unstable vibrations.", "The values leave out spin–orbit coupling.", "The remaining notes are on the crystal's structure and ground state.", "With spin–orbit coupling a gap in r²SCAN is usually too narrow, so it needn't be nearer the real one than the gap without."], "caution": "Some of these results are doubtful; see the notes after them.", "values": {"bulk_modulus_GPa": 61.3, "shear_modulus_GPa": 27.2, "young_modulus_GPa": 71.2, "poisson_ratio": 0.31, "elastically_stable": true, "elastic_constants_GPa": {"C11": 136, "C12": 21.7, "C13": 46.1, "C22": 76.4, "C23": 34.7, "C33": 180, "C44": 27.7, "C55": 26.9, "C66": 9.6}, "density_g_per_cm3": 5.15, "hydrostatic_bulk_modulus_GPa": 56.2, "bulk_modulus_bounds_GPa": [56.2, 66.4], "shear_modulus_bounds_GPa": [22.3, 32.2], "universal_anisotropy_index": 2.4, "bulk_over_shear_modulus": 2.25, "young_moduli_along_x_y_z_GPa": [122, 68.4, 154], "linear_compressibilities_along_x_y_z_per_TPa": [4.88, 10.7, 2.24], "longitudinal_sound_speed_km_per_s": 4.35, "transverse_sound_speed_km_per_s": 2.3, "mean_sound_speed_km_per_s": 2.57, "debye_temperature_K": 308, "minimum_lattice_thermal_conductivity_W_per_m_K": 0.8}, "structure": {"cell": {"a": 8.998, "b": 12.129, "c": 5.645}, "sites": [["Ca", "8b", 0.197, 0.1044, 0], ["Bi", "4a", 0, 0.4127, 0.0168], ["Nb", "4a", 0, 0.186, 0.4606], ["O", "4a", 0, 0.0499, 0.3107], ["O", "4a", 0, 0.1849, 0.7907], ["O", "8b", 0.1518, 0.4943, 0.7553], ["O", "8b", 0.1643, 0.2528, 0.3299]], "relaxed_in": "r²SCAN", "starting_structure": "a calculated one from the Open Quantum Materials Database"}, "ground_state": {"method": "r²SCAN", "program": "dft", "energy_above_hull_meV_per_atom": 40, "magnetic_order": "none"}, "notes_on_the_results": {"notes": ["The crystal is so anisotropic that its polycrystal's shear modulus, and what follows from that, is only a rough guide.", "The remaining notes are on the crystal's structure and ground state.", "Without spin–orbit coupling, a wide gap in r²SCAN of an oxide of Bi is typically within about 10% of the measured edge of absorption."]}, "run_times": {"this_property": ["r²SCAN relaxation in a fixed cell for the elastic constants, 7 runs (20 atoms, 75 k-points): from 16 s (3 steps) to 30 s (6 steps) on 16 vCPUs (AMD EPYC), summing to 3.1 min."]}}